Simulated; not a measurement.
{"what": "Decomposition of cyclo[CH(SiCl3)CHCHCHCH] in the gas", "formula": "SiC5H5Cl3", "abbreviations": {"Cp": "cyclopentadienyl, C5H5"}, "about": "The first step by which one uncharged molecule falls into two, in the gas, which competes with atomic layer deposition. Routes of several steps, chains of radicals, reactions between molecules and those on surfaces weren't searched, and any of them can be far faster. The molecule is a precursor, a co-reactant or a possible by-product of a cycle that deposits a conductor, and may never have been made. Formulas show which atoms are joined, and no multiple bonds.", "method": {"program": "The DFT code, in Gaussian basis sets, with all electrons and scalar relativity (X2C), but for the values that are marked as in plane waves.", "search": "The learned potential OrbMol-v2 searched each species' shapes, conformers and spins. It also ranked the breaking of every bond outside a ring, and the usual eliminations, in which an atom or group moves through a ring of up to six to another that then leaves. It sought the saddles of up to six with low products. DFT followed the loss of each ligand from a metal, and what the potential found likeliest of the rest. Retro-ene steps, those that break two bonds of a ring, and most within one alkyl group weren't searched.", "structures": "The lowest few forms of each low spin, and the saddles, were relaxed in PBE0-D3(BJ), which also gave the harmonic vibrations. That used x2c-TZVPPall on C and H, and the energies' basis on other atoms.", "energies": "Single points on those structures, each with a search for lower electronic states, in x2c-TZVPPall (quadruple zeta from K on) with added diffuse functions, and with no counterpoise correction. Open shells are unrestricted, and so is a singlet where that lowers it. Each species has the spin that is lowest in ωB97M-V, which is the main method, and a saddle has the molecule's. ωB97M(2) is a double hybrid, which can fail badly for a partly filled d shell.", "CCSD(T)": "On restricted Hartree–Fock orbitals, in x2c-TZVPPall, plus MP2's change on going to x2c-QZVPPall with added diffuse functions. Hf to Hg instead have cc-pwCVTZ-PP and cc-pwCVQZ-PP, with core potentials. The valence is correlated, with any shells just under it. It isn't extrapolated to a complete basis.", "plane_waves": "Four functionals that are used on metals' surfaces are shown for comparison, and enter no rate. They are PAW single points on the same structures and spins, with 10 Å or more between periodic images, and cutoffs centred on 510 or 570 eV. RPBE has no dispersion, and optB88-vdW is close kin to rev-vdW-DF2, so their agreement shows little.", "thermal_terms": "An ideal gas of rigid rotors with unscaled harmonic vibrations, in one conformer. The entropy of modes under about 100 cm⁻¹ is damped by Grimme's formula. All the methods share these terms, and the spin–orbit shift.", "charges_and_bond_orders": "Intrinsic charges come from the DFT code's own form of intrinsic atomic orbitals, and bond orders are Wiberg–Mayer indices in similar orbitals.", "rates": "A channel with a saddle has transition-state theory's rate, with no tunnelling. One without is a rough ceiling, as no path was calculated: the equilibrium constant, times the rate at which its products would rejoin at every collision of hard spheres 5 Å across. That ceiling and kT/h cap every channel. A barrier to rejoining, a change of spin or the need to line up can make the real rate lower by powers of ten. Each is then slowed to 100 Pa of N2 by Lindemann and Hinshelwood's formula, with strong collisions and harmonic states. They're forward rates alone, and an error of 10 kJ/mol changes one 8-fold at 300 °C. The shared entropies' error can be tenfold too, and isn't in the spread."}, "check_against_measurements": "On 36 measured main-group bond enthalpies (nearly all to H, halogens or alkyls, and none of them to Ga or In), ωB97M-V is off by a mean of 10 kJ/mol (3.1%), and passes the marks that were set beforehand. A check on 9 measured activation energies (of β-hydride elimination from alkyls of B, Al and Ga, and of the decay of SiH4, Si2H6 and GeH4) missed its marks, as only 5 gave a saddle in PBE0. With ωB97M-V added for such saddles, 9 of the same cases give one, and ωB97M-V is off by a mean of 10 kJ/mol (6.3%), and most on Si2H6, whose saddle lies under its products. Its changes between like molecules are 83% off, and too few are clear for a verdict. Those had too few cases like this molecule's fastest channel to check it. Against 5 measured rates of silanes' and aluminium alkyls' eliminations at high pressure, the rates were off by a mean factor of 18.1 in ωB97M-V, 19.8 in PBE0-D3(BJ) and 86.0 in r²SCAN-D4. As free-energy barriers, in ωB97M-V, 8 differences between them of over 0.2 eV (0.68 on average) were 29% off, and 100% had the right sign. So ωB97M-V missed our pass mark (tenfold, with differences under 50% off and 85% right in sign). No transition metal's rate was checked, nor the slowing at low pressure.", "searched": {"starts_of_the_molecule": 16, "channels_ranked_by_the_learned_potential": 9, "saddles_sought": 1, "saddles_that_it_found": 1}, "doubts": ["A molecule with a ring or a multiple bond often falls apart fastest by a shift of hydrogen, a retro-ene step or its ring's opening, which the total lacks."], "channels": [{"reaction": "cyclo[CH(SiCl3)CHCHCHCH] → Cp + SiCl3", "how": "a covalent bond breaks", "products_less_the_molecule": {"enthalpy_at_298_K_kJ_per_mol": {"ωB97M-V": 320.4, "PBE0-D3(BJ)": 302.2, "r²SCAN-D4": 285.3, "ωB97M(2)": 326.2, "CCSD(T)": 320.9}, "agreement": "They agree on its sign, and span 41 kJ/mol, or 13% of ωB97M-V's.", "the_same_in_plane_waves": {"rev-vdW-DF2": 288.8, "r²SCAN+rVV10": 286.9, "optB88-vdW": 286.6, "RPBE": 242.2}, "PBE0-D3(BJ)_entropy_at_298_K_and_1_bar_J_per_mol_K": 194}, "ceiling_on_the_forward_rate_at_300_°C": {"log10_per_s_in_100_Pa_of_N2": {"ωB97M-V": -9.2, "PBE0-D3(BJ)": -7.5, "r²SCAN-D4": -6.0, "ωB97M(2)": -9.7, "CCSD(T)": -9.3}, "in_ωB97M-V": {"at_high_pressure": {"log10_per_s": -9.2, "Arrhenius_energy_kJ_per_mol": 319, "log10_of_the_prefactor_per_s": 19.9}, "log10_of_the_share_of_10_Pa_of_this_reactant_that_this_step_alone_would_split_at_equilibrium": -7.5}}}, {"reaction": "cyclo[CH(SiCl3)CHCHCHCH] → cyclo[C(SiCl2)CHCHCHCH] + HCl", "how": "H moves from C to Cl through a ring of 4 atoms, and the bond between that Cl and Si breaks", "products_less_the_molecule": {"enthalpy_at_298_K_kJ_per_mol": {"ωB97M-V": 303.1, "PBE0-D3(BJ)": 293.5, "r²SCAN-D4": 285.6, "ωB97M(2)": 298.3, "CCSD(T)": 294.9}, "agreement": "They agree on its sign, and span 17 kJ/mol, or 6% of ωB97M-V's.", "the_same_in_plane_waves": {"rev-vdW-DF2": 266.7, "r²SCAN+rVV10": 289.7, "optB88-vdW": 269.9, "RPBE": 236.9}, "PBE0-D3(BJ)_entropy_at_298_K_and_1_bar_J_per_mol_K": 153}, "saddle": {"notes": "It's the lowest of 16 tries with the learned potential, refined in PBE0-D3(BJ). Only the potential's own saddle, which lies close by, was followed downhill to both sides. In ωB97M-V's enthalpy it lies below the separate products.", "over_the_molecule": {"enthalpy_at_298_K_kJ_per_mol": {"ωB97M-V": 297.3, "PBE0-D3(BJ)": 280.5, "r²SCAN-D4": 273.2, "ωB97M(2)": 298.2, "CCSD(T)": 300.1}, "agreement": "They agree on its sign, and span 27 kJ/mol, or 9% of ωB97M-V's.", "the_same_in_plane_waves": {"rev-vdW-DF2": 256.7, "r²SCAN+rVV10": 275.0, "optB88-vdW": 262.0, "RPBE": 251.1}, "PBE0-D3(BJ)_entropy_at_298_K_and_1_bar_J_per_mol_K": 11}, "in_PBE0-D3(BJ)": {"imaginary_wavenumber_cm⁻¹": 466, "breaking": [{"bond": "C–H", "length_Å": 1.855, "PBE0_order": 0.13}, {"bond": "Si–Cl", "length_Å": 2.578, "PBE0_order": 0.27}], "forming": [{"bond": "Cl–H", "length_Å": 1.386, "PBE0_order": 0.7}], "atoms_Å": "Cl 0.000 0.000 0.000; Si 1.162 -1.003 -2.071; Cl 2.325 -2.350 -1.145; Cl -0.437 -1.847 -2.940; C 1.717 0.592 -2.479; H 0.730 0.742 -0.915; C 1.042 1.540 -3.339; H 0.082 1.386 -3.810; C 1.841 2.646 -3.427; H 1.614 3.540 -3.989; C 3.026 2.432 -2.653; H 3.835 3.140 -2.539; C 2.971 1.192 -2.080; H 3.711 0.732 -1.442"}}, "forward_rate_at_300_°C": {"log10_per_s_in_100_Pa_of_N2": {"ωB97M-V": -13.6, "PBE0-D3(BJ)": -12.0, "r²SCAN-D4": -11.4, "ωB97M(2)": -13.6, "CCSD(T)": -13.8}, "in_ωB97M-V": {"at_high_pressure": {"log10_per_s": -13.6, "Arrhenius_energy_kJ_per_mol": 300, "log10_of_the_prefactor_per_s": 13.8}, "log10_of_the_share_of_10_Pa_of_this_reactant_that_this_step_alone_would_split_at_equilibrium": -7.8}}}, {"reaction": "cyclo[CH(SiCl3)CHCHCHCH] → cyclo[C(SiCl3)CHCHCHCH] + H", "how": "a covalent bond breaks", "products_less_the_molecule": {"enthalpy_at_298_K_kJ_per_mol": {"ωB97M-V": 346.2, "PBE0-D3(BJ)": 334.0, "r²SCAN-D4": 327.5, "ωB97M(2)": 350.0, "CCSD(T)": 349.0}, "agreement": "They agree on its sign, and span 22 kJ/mol, or 6% of ωB97M-V's.", "the_same_in_plane_waves": {"rev-vdW-DF2": 344.5, "r²SCAN+rVV10": 328.5, "optB88-vdW": 339.6, "RPBE": 313.7}, "PBE0-D3(BJ)_entropy_at_298_K_and_1_bar_J_per_mol_K": 123}, "ceiling_on_the_forward_rate_at_300_°C": {"log10_per_s_in_100_Pa_of_N2": {"ωB97M-V": -14.5, "PBE0-D3(BJ)": -13.3, "r²SCAN-D4": -12.8, "ωB97M(2)": -14.8, "CCSD(T)": -14.7}, "in_ωB97M-V": {"at_high_pressure": {"log10_per_s": -14.5, "Arrhenius_energy_kJ_per_mol": 348, "log10_of_the_prefactor_per_s": 17.3}, "log10_of_the_share_of_10_Pa_of_this_reactant_that_this_step_alone_would_split_at_equilibrium": -10.5}}}], "these_channels_together": {"conditions": "10 Pa of the vapour in 100 Pa of N2. In ωB97M-V at 300 °C the fastest is cyclo[CH(SiCl3)CHCHCHCH] → Cp + SiCl3, which has only a ceiling. It's for single molecules, with no oligomer counted.", "fastest_of_them_at_300_°C": "the same in every method", "log10_of_the_ceiling_on_the_forward_rate_per_s": {"100 °C": {"ωB97M-V": -24.8, "PBE0-D3(BJ)": -22.3, "r²SCAN-D4": -19.9, "ωB97M(2)": -25.7, "CCSD(T)": -24.9}, "200 °C": {"ωB97M-V": -15.4, "PBE0-D3(BJ)": -13.4, "r²SCAN-D4": -11.5, "ωB97M(2)": -16.0, "CCSD(T)": -15.4}, "300 °C": {"ωB97M-V": -9.2, "PBE0-D3(BJ)": -7.5, "r²SCAN-D4": -6.0, "ωB97M(2)": -9.7, "CCSD(T)": -9.3}, "400 °C": {"ωB97M-V": -4.9, "PBE0-D3(BJ)": -3.5, "r²SCAN-D4": -2.2, "ωB97M(2)": -5.3, "CCSD(T)": -4.9}}, "spread_across_methods_in_powers_of_ten": {"100 °C": 5.7, "200 °C": 4.5, "300 °C": 3.7, "400 °C": 3.2}, "°C_at_which_the_ceiling_on_the_forward_rate_reaches_0.01_per_s": {"ωB97M-V": 490, "PBE0-D3(BJ)": 445, "r²SCAN-D4": 405, "ωB97M(2)": 505, "CCSD(T)": 490}, "°C_at_which_cyclo[CH(SiCl3)CHCHCHCH] → Cp + SiCl3_alone_would_split_1%_of_10_Pa_of_its_reactant_at_equilibrium": {"ωB97M-V": 645, "PBE0-D3(BJ)": 590, "r²SCAN-D4": 540, "ωB97M(2)": 660, "CCSD(T)": 645}}, "species": [{"species": "cyclo[CH(SiCl3)CHCHCHCH]", "spin_in_ωB97M-V": "singlet", "in_PBE0-D3(BJ)": {"bond_lengths_Å": {"Si–Cl": [2.03, 2.04], "Si–C": [1.87], "C–H": [1.08, 1.09], "C–C": [1.35, 1.45, 1.49]}, "dipole_moment_D": 1.75, "highest_filled_level_eV": -6.88, "orbital_gap_eV": 5.72, "zero_point_energy_kJ_per_mol": 235.1, "entropy_at_298_K_J_per_mol_K": 411, "atoms_Å": "Cl 0.000 0.000 0.000; Si -0.229 0.572 -1.946; Cl 1.290 -0.212 -3.039; Cl -1.991 -0.208 -2.619; C -0.293 2.440 -2.044; H -1.144 2.726 -1.417; C -0.390 2.820 -3.477; H -1.242 2.604 -4.104; C 0.763 3.417 -3.840; H 1.007 3.771 -4.832; C 1.640 3.508 -2.691; H 2.630 3.941 -2.702; C 1.029 2.966 -1.617; H 1.421 2.877 -0.616"}}, {"species": "Cp", "spin_in_ωB97M-V": "doublet", "in_PBE0-D3(BJ)": {"bond_lengths_Å": {"C–H": [1.08], "C–C": [1.36, 1.37, 1.42, 1.44, 1.47]}, "atoms_Å": "C 0.000 0.000 0.000; H 0.212 0.166 -1.048; C 0.111 0.969 1.029; H 0.420 1.994 0.902; C -0.247 0.355 2.200; H -0.275 0.806 3.182; C -0.596 -1.044 1.906; H -0.916 -1.769 2.640; C -0.442 -1.245 0.572; H -0.614 -2.160 0.027"}}, {"species": "SiCl3", "spin_in_ωB97M-V": "doublet", "in_PBE0-D3(BJ)": {"bond_lengths_Å": {"Si–Cl": [2.04]}, "atoms_Å": "Cl 0.000 0.000 0.000; Si -0.946 -0.781 -1.634; Cl -1.088 -2.809 -1.432; Cl -2.818 0.021 -1.785"}}, {"species": "cyclo[C(SiCl3)CHCHCHCH]", "spin_in_ωB97M-V": "doublet", "in_PBE0-D3(BJ)": {"bond_lengths_Å": {"Si–Cl": [2.04], "Si–C": [1.81], "C–C": [1.36, 1.38, 1.43, 1.46], "C–H": [1.08]}, "atoms_Å": "Cl 0.000 0.000 0.000; Si -1.257 -0.232 1.589; Cl -3.148 -0.538 0.882; Cl -0.729 -1.930 2.592; C -1.173 1.230 2.661; C -1.904 1.448 3.866; H -2.613 0.758 4.303; C -1.551 2.728 4.410; H -1.950 3.152 5.318; C -0.635 3.288 3.575; H -0.158 4.251 3.685; C -0.393 2.356 2.476; H 0.288 2.526 1.654"}}, {"species": "H", "spin_in_ωB97M-V": "doublet"}, {"species": "HCl", "spin_in_ωB97M-V": "singlet", "in_PBE0-D3(BJ)": {"bond_lengths_Å": {"Cl–H": [1.28]}, "atoms_Å": "Cl 0.000 0.000 0.000; H -1.251 0.157 -0.211"}}, {"species": "cyclo[C(SiCl2)CHCHCHCH]", "spin_in_ωB97M-V": "singlet", "in_PBE0-D3(BJ)": {"bond_lengths_Å": {"Si–Cl": [2.01], "Si–C": [1.71], "C–C": [1.36, 1.44, 1.45], "C–H": [1.08]}, "atoms_Å": "Cl 0.000 0.000 0.000; Si -0.811 0.203 1.826; Cl 0.007 -1.077 3.140; C -2.045 1.322 2.214; C -2.671 2.259 1.305; H -2.435 2.370 0.258; C -3.596 2.954 2.024; H -4.239 3.732 1.638; C -3.584 2.487 3.389; H -4.216 2.862 4.181; C -2.652 1.502 3.516; H -2.399 0.949 4.407"}}], "relaxed_again_in_plane_waves": {"method": "From the same search, relaxed in rev-vdW-DF2 with the spin held, and with vibrations by finite differences. Its entropy is harmonic, at 1 bar, with softer modes raised to 50 cm⁻¹.", "species": [{"species": "cyclo[CH(SiCl3)CHCHCHCH]", "in_rev-vdW-DF2": {"spin": "singlet", "entropy_at_298_K_J_per_mol_K": 423, "wavenumbers_cm⁻¹_(imaginary_as_negative)": "59 80 102 139 165 191 212 251 366 503 543 569 575 694 697 762 809 829 907 922 943 973 986 1016 1078 1106 1180 1274 1371 1462 1560 2958 3113 3124 3142 3147"}}]}, "run_times": ["search over shapes, conformers and spins, with the learned potential OrbMol-v2, 6 runs (2 to 14 atoms): 6 to 40 s each on 4 vCPUs (AMD EPYC, Intel Xeon).", "rev-vdW-DF2 relaxations and vibrations in plane waves, in the DFT code (14 atoms): 1,065 s on 8 vCPUs (AMD EPYC).", "single points in four functionals in plane waves, in the DFT code, 9 runs (1 to 14 atoms): 42 to 245 s each on 8 vCPUs (AMD EPYC).", "PBE0-D3(BJ) relaxations and vibrations, in the DFT code, 3 runs (12 to 14 atoms): 89 to 250 s each on 8 vCPUs (AMD EPYC).", "single points in four functionals, with PBE0's charges and bond orders, in the DFT code, 4 runs (12 to 14 atoms): 82 to 160 s each on 8 vCPUs (AMD EPYC).", "survey of the ways to fall apart, with the learned potential OrbMol-v2 (14 atoms): 40 s on 4 vCPUs (Intel Xeon).", "CCSD(T) in a triple-zeta basis, and MP2 in a quadruple-zeta one, in the DFT code, 3 runs (12 to 14 atoms): 87 to 303 s each on 16 vCPUs (AMD EPYC).", "PBE0-D3(BJ) relaxations and vibrations, in the DFT code, 4 runs (1 to 10 atoms): 3 to 70 s each on 4 vCPUs (AMD EPYC).", "single points in four functionals, with PBE0's charges and bond orders, in the DFT code, 4 runs (1 to 10 atoms): 4 to 36 s each on 4 vCPUs (AMD EPYC).", "CCSD(T) in a triple-zeta basis, and MP2 in a quadruple-zeta one, in the DFT code, 2 runs (4 to 10 atoms): 26 to 84 s each on 8 vCPUs (AMD EPYC).", "CCSD(T) in a triple-zeta basis, and MP2 in a quadruple-zeta one, in the DFT code, in which at least one calculation stopped for want of memory (13 atoms): 192 s on 16 vCPUs (AMD EPYC).", "CCSD(T) in a triple-zeta basis, and MP2 in a quadruple-zeta one, in the DFT code (13 atoms): 692 s on 32 vCPUs (AMD EPYC).", "CCSD(T) in a triple-zeta basis, and MP2 in a quadruple-zeta one, in the DFT code, 2 runs (1 to 2 atoms): 2 to 3 s each on 4 vCPUs (AMD EPYC).", "search for a saddle point, with the learned potential OrbMol-v2 (14 atoms): 104 s on 4 vCPUs (Intel Xeon).", "PBE0-D3(BJ) saddle search and vibrations, in the DFT code (14 atoms): 95 s on 8 vCPUs (AMD EPYC)."]}